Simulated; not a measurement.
{"formula": "LaGaO3", "space_group": "R-3c", "property": "point defect", "of": {"defect": "Si on Ga's site"}, "method": {"name": "r²SCAN supercell at one k-point, searched from several starting structures in PBEsol, corrected for its size, and set against HSE06's band edges", "program": "VASP 6.6.1, with our DFT code for the band edges and the permittivity, and pydefect 0.10.1 for the correction", "known_error": "Twenty donors' levels were 0.15 eV from measured ones on average, but the seven deeper than 0.1 eV were 0.4 off and the worst 1.4; formation energies were 0.5 eV off for Schottky and Frenkel pairs, nearly all in halides, and a like calculation of neutral oxygen vacancies was 0.8 eV off."}, "notes": ["Charges from +1 to −1 were calculated, in a supercell of 60 atoms whose images lie 9.5 Å apart. There, at one mean-value k-point, away from Γ, VASP relaxed nine defect structures with PBEsol, and then, with r²SCAN, the best at each charge that the defect held. A relaxation stops, often at its first step in the second functional, once it is predicted to gain under 4 meV more in the first or 8 meV in the second, and that gain is counted. One that runs out of steps may have up to 50 meV left. The size correction (after Kumagai and Oba) uses a static permittivity of 25 to 42 by axis.", "The remaining notes are on the crystal's structure and ground state.", "The gap in r²SCAN is typically 20 to 30% too narrow, by our tests."], "caution": "Some of these results are doubtful; see the notes after them.", "structure": {"cell": {"a": 5.531, "c": 13.351}, "sites": [["La", "6a", 0, 0, 0.25], ["Ga", "6b", 0, 0, 0], ["O", "18e", 0.4389, 0, 0.25]], "relaxed_in": "r²SCAN", "starting_structure": "a calculated one from the Materials Project"}, "values": {"host_band_gap_eV": 5.47, "stable_charges": [1, 0], "further_charges_may_be_stable": true, "transition_levels": [{"charges": "+1/0", "above_valence_band_eV": null, "below_conduction_band_eV": null}], "formation_energy_with_fermi_level_at_valence_band_top_eV": {"+1": -2.3, "0": null}, "formation_energy_with_fermi_level_in_mid_gap_eV": 0.43, "growth_for_these_energies": {"favours_the_defect": "most", "chemical_potentials_from_elements_at_0_K_eV": {"Si": -2.87, "Ga": -0.15}, "in_equilibrium_with": ["solid GaO from our own calculations", "solid La₂SiO₅ from the Materials Project"]}, "unpaired_electrons": {"+1": 0, "0": 1}}, "ground_state": {"method": "r²SCAN", "program": "our DFT code", "energy_above_hull_meV_per_atom": 0, "magnetic_order": "none"}, "notes_on_the_results": {"notes": ["Aligned by the mean electrostatic potential, HSE06's valence-band top lies 0.75 eV below r²SCAN's, and its conduction-band bottom 0.28 eV above r²SCAN's, whose gap is 4.44 eV with the supercell's settings. Unless it is said below, a deep level stays put while those edges move, so its depth changes by that edge's shift.", "It isn't known whether the defect can turn negative.", "At a charge of +1, it has 6 O at 1.83 Å, where Ga had 6 O at 1.98 Å. At a charge of 0 the defect has the localised electron. 96% of its orbital is on one La. The La's 12 bonds to O, of 2.43 to 3.08 Å, change by between −0.02 and +0.14 Å.", "Much of the conduction-band bottom lies on La, whose 4f levels r²SCAN misplaces, so the defect's levels are less sure than usual. At a charge of −1 the extra electrons spread widely from each of the search's usual starting structures that settled in PBEsol, whose conduction band lies too low. So four distorted starting structures were relaxed again at a k-point where that band lies 0.41 eV higher. The lowest structure that kept those electrons localised was relaxed in r²SCAN at the usual k-point, and kept them there too.", "These further numbers aren't settled. The distortion that traps the electron costs 0.83 eV, so that its light would peak at 4.54 eV.", "At a charge of 0 the electron settles on La, whose empty 4f levels r²SCAN puts too low, so that charge's energy and levels aren't settled.", "These numbers aren't settled, and are only for information. With the Fermi level at the valence-band top, the formation energy came out at 3.06 eV at a charge of 0. A localised carrier's energy is from an orbital of the distorted cell without it, and moves with its band edge from r²SCAN to HSE06. Counted from the valence-band top, the runs put the level (+1/0) at 5.37 eV.", "With the Fermi level at the valence-band top, the formation energy is 9.60 eV at a charge of −1. By these runs that charge is never stable, and in a larger cell the defect may not keep it.", "O₂ is taken as no richer than at 1000 K and 1 bar, and all else is at 0 K. With the Fermi level less than 2.30 eV above the valence-band top its energy is below zero, so it would form until it had pushed the Fermi level back.", "Only the nearest neighbours are listed, so longer bonds may be left out. HSE06 often makes so wide a gap too narrow, by a few tenths of an eV or, in the widest, by over 2 eV, so levels may lie further from one edge or both than is given, and one just inside the true gap may be missed. The edges' error also passes into the formation energies of charged states, and of those with a shallow or localised carrier.", "Another form of this crystal is 1 meV per atom lower, so this one may be unstable to a distortion that this supercell can't hold."]}, "run_times": {"this_property": ["Our DFT code, r²SCAN single point (10 atoms, 80 k-points): 5 s on 4 vCPUs (AMD EPYC).", "Our DFT code, HSE06 single point with band energies (10 atoms, 50 k-points, bands at 1 k-point): 29 s on 16 vCPUs (AMD EPYC).", "Our DFT code, r²SCAN single point with band energies (10 atoms, 243 k-points, bands at 4 k-points): 6 s on 4 vCPUs (AMD EPYC).", "Our DFT code, r²SCAN DFPT Γ-point phonons, permittivity and Born charges with their ground state (10 atoms, 80 k-points, further k-points of its own for the field's response): 20 s on 16 vCPUs (AMD EPYC).", "pydefect, finite-size charge corrections, 17 runs: 2 to 3 s each on 4 vCPUs (AMD EPYC), summing to 40 s.", "Its runs, timed or not, include those on the perfect crystal, and any on an element, but not those behind its hull of competing phases."]}}